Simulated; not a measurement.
{"formula": "ScFe4Zn8", "space_group": "I4/mmm", "property": "relaxed structure and formation energy", "method": {"name": "r²SCAN", "program": "dft", "known_error": "On magnetic metals in our tests, it missed measured formation enthalpies by 0.08 eV per atom and volumes by 2% on average. Its competing phases and elements may have used any of our builds. Put on one zero, their energies agreed within 0.13 meV per atom in nine of ten, but about one magnetic run in fifty ended in another state."}, "notes": ["A learned potential took the relaxation's first steps, and DFT finished it. No distortion of lower symmetry was looked for, except any that an order of spins or orbitals brings, so the crystal may be unstable against one.", "The hull is built from a list of measured and predicted phases of these elements, in the same method. Most of those were relaxed by a learned potential and then loosely by DFT, which in a few left the potential's cell as it was.", "In our tests the cohesive energies of 22 transition metals missed by 0.4 eV per atom on average, and a compound carries its elements' errors in proportion.", "The states at the Fermi level are averaged over about 0.1 eV.", "A label such as Zn1 counts that element's sites, in the structure's order.", "The formation energy is relative to hcp Sc (ferromagnetic in r²SCAN, unlike the real metal; the moments lower that metal by about 40 meV per Sc atom), ferromagnetic bcc Fe and hcp Zn.", "Our list of phases has no other structure of this formula, so none was compared.", "r²SCAN puts the magnetic metals Cr, Fe and Co too low in energy beside many of their compounds, so one that has been made can seem unstable, most of all where that element is among its competing phases. In our tests, the formation energies of CoSb, Co₂P, Zr₂Co, HfCo₂, FeGe, FeSi and Cr₃Si lay about 0.1 to 0.2 eV per atom above measured ones, but those of Pt's alloys with Cr or Fe (CrPt₃, FePt, FePt₃ and Fe₃Pt) lay about as far below.", "r²SCAN can give a metal moments that are too large, or that the real one lacks, and can choose the wrong order."], "values": {"formation_energy_eV_per_atom": -0.057, "energy_above_hull_meV_per_atom": 94, "cohesive_energy_eV_per_atom": 2.71, "band_gap_eV": 0.0, "states_at_fermi_level_per_eV_per_atom": 0.59, "unenhanced_sommerfeld_coefficient_mJ_per_K2_per_mol_of_atoms": 1.38, "density_g_per_cm3": 7.1, "volume_Å3_per_atom": 14.23, "magnetic_order": "antiferromagnetic", "kind_of_order_is_decided_in_this_method": true, "net_moment_μB_per_formula_unit": 0.0, "dimensions_of_bonding": 3, "is_polar": false, "nearest_neighbours_Å": {"Fe–Zn": 2.5, "Sc–Zn": 2.89}, "neighbours": {"Sc": "12 Zn (4 at 2.89 and 8 at 3.15 Å) and 8 Fe at 3.29 Å", "Fe": "8 Zn (4 at 2.50 and 4 at 2.60 Å), 2 Fe at 2.51 Å and 2 Sc at 3.29 Å [icosahedron]", "Zn1": "4 Fe at 2.60 Å, 9 Zn (5 at 2.69 to 2.80 and 4 at 3.20 Å) and 1 Sc at 2.89 Å", "Zn2": "4 Fe at 2.50 Å, 6 Zn (4 at 2.69 and 2 at 2.77 Å) and 2 Sc at 3.15 Å [distorted icosahedron]"}, "lowest_mixture_of_other_formulas": [{"formula": "Sc2Zn17", "space_group": "R-3m", "share_of_atoms": 0.602, "formation_energy_eV_per_atom": -0.212, "structure_is_by_analogy": true}, {"formula": "Fe", "share_of_atoms": 0.308}, {"formula": "Sc3Zn17", "space_group": "Im-3", "share_of_atoms": 0.09, "formation_energy_eV_per_atom": -0.263, "structure_is_from": "the Materials Project"}], "energy_above_that_mixture_meV_per_atom": 94}, "structure": {"cell": {"a": 8.591, "c": 5.013}, "sites": [["Sc", "2a", 0, 0, 0], ["Fe", "8f", 0.25, 0.25, 0.25], ["Zn", "8i", 0.3368, 0, 0], ["Zn", "8j", 0.2783, 0.5, 0]], "relaxed_in": "r²SCAN", "before_relaxation": {"source": "a calculated one from the Alexandria database", "space_group": "I4/mmm", "cell": {"a": 8.603, "c": 5.029}, "sites": [["Sc", "2a", 0, 0, 0], ["Fe", "8f", 0.25, 0.25, 0.25], ["Zn", "8i", 0.3322, 0, 0], ["Zn", "8j", 0.2783, 0.5, 0]]}}, "run_times": {"relaxation_and_ground_state": ["The learned potential PET-OMat, first guess at the structure, which DFT may not use (13 atoms): 11 s on 4 vCPUs (AMD EPYC).", "r²SCAN single point, 3 runs (13 atoms): from 15 s (45 k-points, spin-polarised) to 30 s (256 k-points, spin-polarised, light settings) on 4 vCPUs (Intel Xeon), summing to 70 s.", "r²SCAN single point, 10 runs (spin-polarised): from 8 s (13 atoms, 256 k-points, light settings) to 48 s (26 atoms, 128 k-points, light settings) on 16 vCPUs, summing to 3.0 min.", "r²SCAN relaxation, 4 runs (spin-polarised): from 8 s (13 atoms, 256 k-points, 4 steps) to 34 s (13 atoms, 256 k-points, 6 steps) on 16 vCPUs, summing to 86 s.", "r²SCAN single point with band energies (13 atoms, 500 k-points, bands at 224 k-points, spin-polarised): 55 s on 16 vCPUs (Intel Xeon).", "Together these used 91 vCPU-minutes."]}}